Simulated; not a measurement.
{"formula": "Cs2RbYF6", "space_group": "Fm-3m", "property": "surface energy and band edges", "of": {"face": "(2 1 0)", "terminations": ["F, with RbYF2 at 0.97 Å beneath it as cut", "F, with 2 Cs at 0.86 Å beneath it as cut"]}, "method": {"name": "r²SCAN on a slab, with HSE06 for the band edges that are marked so", "program": "dft", "known_error": "In our tests on ten faces, ionisation energies were on average 0.4 eV off in HSE06 and 0.8 in r²SCAN, and up to 1.1 and 1.7 too low (MgO), and seven faces' affinities 0.3 and 0.4 eV off on average, and up to 0.9 and 1.2; the surface energy is untested."}, "notes": ["The band edges are the crystal's own, and leave out the face's states in the gap, which either side may hold.", "The cut isn't flat, but goes round some atoms.", "The cut breaks 19.2 Cs–F (3.42 Å), 4.8 Rb–F (2.66 Å) and 1.0 Y–F (2.16 Å) bonds per nm², for the two new faces together.", "The slab's two sides differ, so its energy and stress are their means, and any pair of numbers is in the order of the terminations.", "The slab is bare and stoichiometric. A learned potential (PET-OMat) chose its cut and starting positions, from which r²SCAN relaxed it, with its middle held. A reconstruction may have been missed.", "The remaining notes are on the crystal's structure and ground state.", "A real form can lie above another if it is made at high pressure or temperature. DFT can also misrank two forms, as r²SCAN puts rutile above anatase, and hcp Co above bcc.", "The gap of a halide in r²SCAN is typically 25 to 35% too narrow, by our tests."], "caution": "Some of these results are doubtful; see the notes after them.", "values": {"mean_surface_energy_J_per_m2": null, "ionisation_energy_eV": [7.59, 7.5], "electron_affinity_eV": [0.37, 0.28], "ionisation_energy_hse06_eV": [8.65, 8.57], "electron_affinity_hse06_eV": [0.23, 0.15], "filled_surface_states_above_valence_top_eV": 1.23, "mean_tensile_surface_stress_averaged_over_directions_N_per_m": 0.2, "outer_atoms_move_out_from_slab_middle_A": [{"F": -0.5}, {"F": -0.32}]}, "structure": {"cell": {"a": 9.652}, "sites": [["Cs", "8c", 0.25, 0.25, 0.25], ["Rb", "4a", 0, 0, 0], ["Y", "4b", 0.5, 0.5, 0.5], ["F", "24e", 0.2758, 0, 0]], "relaxed_in": "r²SCAN", "starting_structure": "a measured one from the Crystallography Open Database", "slab": {"atoms": 80, "thickness_A": 17.3, "surface_cell": {"a": 9.65, "b": 11.82, "gamma": 114.1}}}, "ground_state": {"method": "r²SCAN", "program": "dft", "energy_above_hull_meV_per_atom": 11, "magnetic_order": "none"}, "notes_on_the_results": {"notes": ["Relaxed in a learned potential, the crystal would itself distort in this face's cell. That may have lowered the surface energy by up to 0.05 J/m², so it isn't given as a value. The slab's free planes may have distorted too, so its other values are less sure.", "The gap is wider than any in our tests, so the band edges may be off by more than in those.", "Another cut of this face, which the learned potential puts about as low or lower, wasn't calculated to the end or failed a check.", "The remaining notes are on the crystal's structure and ground state.", "The crystal lies 11 meV per atom above another structure of this formula, one from Alexandria in space group P-1."]}, "run_times": {"this_property": ["The learned potential PET-OMat, first guess at the structure, which DFT may not use (10 atoms): 11 s on 4 vCPUs (Intel Xeon).", "The learned potential PET-OMat, screening and relaxations of candidate slabs, 5 runs (at most 128 atoms): from 3.1 min to 7.2 min (both of those: 1 face) on 16 vCPUs, summing to 23 min.", "r²SCAN single point, 17 runs: from 17 s (20 atoms, 36 k-points) to 5.2 min (80 atoms, 32 k-points, cell with vacuum) on 16 vCPUs, summing to 27 min.", "r²SCAN single point, 6 runs (10 atoms): from 8 s (81 k-points) to 2.1 min (1,472 k-points) on 4 vCPUs (AMD EPYC), summing to 4.3 min.", "r²SCAN single point (10 atoms, 108 k-points): 6 s on 4 vCPUs (AMD EPYC).", "r²SCAN relaxation in a fixed cell, 8 runs (cell with vacuum): from 25 s (50 atoms, 4 k-points, 5 steps) to 97 s (80 atoms, 4 k-points, 7 steps) on 16 vCPUs, summing to 7.6 min.", "r²SCAN single point with band energies, 3 runs (cell with vacuum): from 76 s (90 atoms, 6 k-points, bands at 14 k-points) to 84 s (80 atoms, 6 k-points, bands at 14 k-points) on 16 vCPUs (AMD EPYC), summing to 4.0 min.", "r²SCAN single point with band energies (10 atoms, 3×3×3 k-mesh, bands at 1 k-point): 5 s on 4 vCPUs (AMD EPYC).", "HSE06 single point with band energies (10 atoms, 3×3×3 k-mesh, bands at 1 k-point): 7 s on 16 vCPUs (AMD EPYC).", "HSE06 single point (50 atoms, 4 k-points, cell with vacuum): 96 s on 16 vCPUs (AMD EPYC).", "Together these used 17 vCPU-hours.", "These runs were for 8 cuts of its faces together."]}}